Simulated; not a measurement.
{"formula": "CaY2In2", "space_group": "P4/mbm", "property": "orbital make-up of the electronic states", "method": {"name": "r²SCAN, with Löwdin's projections of the states", "program": "our DFT code", "known_error": "In our tests on 61 crystals, our DFT code and VASP agreed within 0.05 eV on a centre and 1 point on a share nine times in ten, but another choice of orbitals often changes a share by 10 to 60% of itself, and typically moves a centre by 0.1 eV, or by 0.3 for an early metal's d and 0.7 for a metal's p."}, "notes": ["Our DFT code projects the states on free atoms' orbitals, made orthogonal by Löwdin's method, and our own script averages over energy, so counts and shares are approximate.", "A shell's centre is the mean energy of the middle 80% of its filled states, over all its element's atoms, and its marks are the means around their 10% and 90% points. Its count includes its share of the bonds, so a formally empty shell has one too.", "Energies are from the Fermi level, and states are counted down to −17 eV. A shell may have gaps between its marks, so its centre is a mean and needn't be a level. Weight in a distant band can pull a mark far out, and the centre too.", "Densities of states are of both spins, and are converged to about 5%, except beside narrow peaks and in dips. Those at the Fermi level are averaged over about 0.1 eV, so beside a steep edge they take in its tail.", "The rest of the states lies in shells that aren't named, such as most elements' outer s, or in no orbital, as between the atoms. Most metals' empty p shells aren't projected on, so their neighbours' counts and shares take in part of that weight.", "The empty d shell of Ca is projected on for the shares, and not for the counts.", "The d shells of Ca and Y are wide enough to take in part of the neighbours' states, so their weight in the filled states and at the Fermi level can be too high.", "These states are calculated without spin–orbit coupling, which would split In 5p.", "The remaining notes are on the crystal's structure and ground state.", "r²SCAN can give a metal moments that are too large, or that the real one lacks, and can choose the wrong order."], "values": {"filled_shells": {"Y 4d": {"electrons_per_atom": 2.0, "centre_eV": -1.44, "lower_mark_eV": -4.9, "upper_mark_eV": -0.2}, "In 5s": {"electrons_per_atom": 1.2, "centre_eV": -5.61, "lower_mark_eV": -7.0, "upper_mark_eV": -3.2}, "In 5p": {"electrons_per_atom": 2.7, "centre_eV": -1.63, "lower_mark_eV": -4.1, "upper_mark_eV": -0.5}}, "states_at_the_fermi_level_per_eV_per_atom": 0.55, "mean_states_per_eV_per_atom_in_ranges_from_the_fermi_level": {"−1.5 to 0 eV": 0.8, "−0.3 to 0 eV": 0.62, "0 to 0.3 eV": 0.61, "0 to 1.5 eV": 0.88}, "shares_at_the_fermi_level_percent": {"Y 4d": 59, "In 5p": 22, "Ca 3d": 12, "In 5s": 1, "the rest": 7}, "states_at_the_fermi_level_per_eV_per_atom_of_its_element": {"Ca 3d": 0.32, "Y 4d": 0.8, "In 5s": 0.011, "In 5p": 0.31}}, "structure": {"cell": {"a": 8.481, "c": 4.09}, "sites": [["Ca", "2a", 0, 0, 0], ["Y", "4h", 0.1727, 0.6727, 0.5], ["In", "4g", 0.3749, 0.8749, 0]], "relaxed_in": "r²SCAN", "starting_structure": "a calculated one from the Alexandria database"}, "ground_state": {"method": "r²SCAN", "program": "our DFT code", "energy_above_hull_meV_per_atom": 40, "magnetic_order": "ferromagnetic", "kind_of_order_is_decided_in_this_method": false}, "notes_on_the_results": {"notes": ["Within 1.5 eV of the Fermi level the density of states, per eV and atom and averaged over about 0.1 eV, is highest (1.13) at +0.70 eV. Within 1.5 eV of the Fermi level it is lowest (0.55) at the Fermi level."]}, "run_times": {"this_property": ["Our DFT code, r²SCAN single point with density of states, 4 runs (10 atoms, 225 k-points, 1,024-point k-mesh for the density of states, spin-polarised): 50 to 72 s each on 16 vCPUs (AMD EPYC), summing to 4.1 min.", "Of these, the runs added for the analysis of the shells (methods run: r²SCAN) used 33 vCPU-minutes.", "Of these, the runs added for the analysis of the Fermi level (methods run: r²SCAN) used 33 vCPU-minutes.", "A calculation may also rest on runs that weren't added for it."]}}